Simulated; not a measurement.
{"subject": "A step of wet etching: the Si–C bond of SiF₃–CH₂F, attacked in water by HF, with 3 further water molecules", "context": "The cluster is a free molecule that stands for one site of a low-k film, as made or after a plasma, with no lattice to hold it. The etchant is met in dilute HF. Clusters and etchants are crossed systematically, so this needn't be a workable etch, and one step's rate isn't a film's etch rate.", "cluster_smiles": "F[Si:1](F)(F)[CH2:2]F", "etchant_smiles": "[FH:3]", "numbered_atoms": "1 is the centre, 2 leaves it, and 3 or an atom like it attacks. Protons on N, O, S and halogens are free to move, so the names are of the starting forms.", "total_charge": 0, "method": {"search": "A learned potential (OrbMol-v2), with a correction for the solvent that we fitted to DFT, searched at random for the complexes, intermediates and saddles, with protons passing directly or by way of the other molecules. It kept only paths on which the named etchant breaks the named bond, though a water may bind the centre too, and which leave the cluster's other bonds whole. So an attack by another of the molecules, on another bond or on a capping group may be faster. Most of that search ran on a quicker network that we taught to copy the potential, which then refined the lowest. All structures are closed shells, so no path by way of radicals, or of the solid's own electrons and holes, was searched.", "structures_and_vibrations": "B3LYP-D4 in PySCF, in a C-PCM continuum of water with SMD's radii (but at least 2 Å for metals), then converged the lowest candidates, followed each saddle downhill to both its ends by relaxations in short steps, and gave the vibrations, by differences of its forces. Its basis is def2-SVP on H to F, and def2-TZVP on heavier atoms without the main groups' f functions, with diffuse functions on N, chalcogens and halogens. Every structure, vibration and energy here is from DFT or beyond. ", "energies": "Final energies are single points by PySCF, in the def2-TZVPD basis with density fitting, in SMD's continuum of water at 25 °C, with SMD18's radii for Br and I and at least 2 Å for each metal. Elements past Kr have def2's scalar-relativistic core potentials, and there is no other relativity, no spin–orbit coupling and no counterpoise correction. The second continuum is C-PCM, with 1.2 times the van der Waals radii (1.32 Å for H, and at least 2.4 Å for metals) and no surface tensions. The values in a vacuum are on the same structures. There most ions with two or more negative charges don't bind their last electrons, which only the basis holds in. CCSD(T) is a composite estimate of its basis limit in a vacuum, with ωB97M-V's solvation energy added: Hartree–Fock in quadruple zeta, MP2's correlation extrapolated from triple and quadruple zeta (both by PySCF), and Psi4's DLPNO-CCSD(T) less its local MP2 in triple zeta, with its normal cut-offs, but for a tight one on pairs and looser ones on triples. The bases are jun-cc-pV(n+d)Z for H, B to F and Al to Cl, cc-pwCVnZ for the d block, and aug-cc-pwCVnZ less its highest diffuse shell for the heavier p block, with core potentials from Cu on. The d block's outer cores and the heavier p block's d shells are correlated, and other cores are frozen. On 14 small reactions of ours, the local approximation was 0.014 eV (0.6% of their mean size) from canonical CCSD(T) on average, and at most 0.04 eV (3%), and bound every complex a little too weakly.", "charges_and_bond_orders": "Charges, Wiberg's bond orders (both in intrinsic atomic orbitals) and frontier levels are ωB97M-V's in SMD. Atoms are numbered by their lines in that point's own structure, and angles are in degrees.", "free_energies": "A free energy adds to each method's energy the zero-point and thermal terms of a rigid rotor and harmonic oscillator, with Grimme's free-rotor entropy for soft modes, at 1 mol/L. Each state is the lowest arrangement that was found for it, with no symmetry number or entropy of conformers, so values are for one bond. Changes of conformer and of hydrogen bonds, the moves of protons away from an intermediate's centre or within the reactants' and products' complexes, and a metal's uptake of water are all taken to be fast.", "barriers_and_rates": "The barrier is the largest rise in free energy along the path, from the separate reactants, their complex, or any intermediate that is reached before that rise's top. B3LYP-D4, with estimated thermal terms, judges which minima off the path are so reached. But where such a minimum seemed deep enough to raise the barrier, and its way in lay within about 30 kJ/mol of that top, ωB97M-V at 25 °C settles it for all methods. Every method's barrier is along the path that is lowest by ωB97M-V, which needn't be its own lowest. Rates are Eyring's, with no tunnelling or recrossing. The continuum is that of pure water at 25 °C at every temperature, which is a rough stand-in for a hot or concentrated bath, and its own entropy is counted in the energy. Bringing molecules together costs a gas's entropy here, so a barrier from the separate reactants probably grows too fast with temperature, by roughly 15 kJ/mol in 100 K, and these rates give no reliable activation energy."}, "known_errors": "These calculations missed their check against measurements, in every method. On 31 measured rates of molecules in water, ωB97M-V's barriers are 13 kJ/mol (17%) off on average, which is over a hundredfold in rate. It orders 49 of 53 clearly different pairs of molecules' rates rightly, but its differences are about as far off as the measured ones are large. Against 19 etch rates of Si, Ge and their compounds, each taken as one site's barrier, it's 27 kJ/mol (30%) off, and orders only 16 of 21 clear pairs rightly, so it doesn't predict selectivities. Its 22 activation energies are 30 kJ/mol (51%) too low on average. No molecule tested an oxidation, fluoride's attack on Si, or any bond of Si or Ge but Si–O, and nothing tested HfO₂, ZrO₂, a low-k film or any III–V compound but AlN. In our own tests, three new searches in place of the one, with an earlier and less thorough way of following them up, moved 102 barriers by 4 kJ/mol (6%) on average, 13 of them by over 10, and by at most 26. Converging and vibrating the structures again in a triple-zeta basis on every atom moved 21 smaller cases' barriers by 1.2 kJ/mol (1.4%) on average, and by at most 4. The forces leave out the grid's response. Adding it, on a finer grid, moved 34 structures' free energies by 0.3 kJ/mol on average (0.4% of a typical barrier), and by at most 3.", "separate_reactants": {"about": "The zero of every level is the cluster alone at 1 mol/L, and the etchant together with its waters at 1 mol/L, each in the continuum.", "cluster": {"centre": "Si3", "centre's_charge": 2.04, "centre's_neighbours": [{"atoms": "Si3–C2", "group": "CH₂(F), which leaves", "length_ang": 1.857, "bond_order": 0.8, "charge": -0.39}, {"atoms": "Si3–F4", "group": "F", "length_ang": 1.59, "bond_order": 0.67, "charge": -0.57, "hydrogen_bonds_accepted": 0, "angle_from_the_leaving_atom": 112}, {"atoms": "Si3–F5", "group": "F", "length_ang": 1.589, "bond_order": 0.66, "charge": -0.57, "hydrogen_bonds_accepted": 0, "angle_from_the_leaving_atom": 111}, {"atoms": "Si3–F6", "group": "F", "length_ang": 1.59, "bond_order": 0.67, "charge": -0.57, "hydrogen_bonds_accepted": 0, "angle_from_the_leaving_atom": 112}], "highest_filled_eV": -11.935, "lowest_empty_eV": 0.818}, "etchant_with_its_waters": {"molecules": "HF + 3 H₂O", "highest_filled_eV": -11.694}}, "mechanism": "associative: the centre takes a new group, and the bond breaks afterwards", "lowest_path_found": [{"point": "the reactants' complex", "molecules": "SiCH₂F₄ + HF + 3 H₂O", "free_energy_at_25_C_kJ_per_mol": {"ωB97M-V": 24.1, "PBE0-D3(BJ)": 32.0, "r²SCAN-D4": 23.2, "LC-ωPBE-D3(BJ)": 30.7, "CCSD(T)": 28.4, "ωB97M-V in C-PCM": 26.3}, "energy_without_thermal_terms_by_ωB97M-V_kJ_per_mol": -23.3, "centre": "Si2", "centre's_charge": 1.97, "centre's_neighbours": [{"atoms": "Si2–C5", "group": "CH₂(F), which leaves", "length_ang": 1.869, "bond_order": 0.8, "charge": -0.37}, {"atoms": "Si2–F1", "group": "F", "length_ang": 1.601, "bond_order": 0.64, "charge": -0.58, "hydrogen_bonds_accepted": 0, "angle_from_the_leaving_atom": 112}, {"atoms": "Si2–F3", "group": "F", "length_ang": 1.602, "bond_order": 0.64, "charge": -0.58, "hydrogen_bonds_accepted": 0, "angle_from_the_leaving_atom": 110}, {"atoms": "Si2–F4", "group": "F", "length_ang": 1.592, "bond_order": 0.66, "charge": -0.57, "hydrogen_bonds_accepted": 0, "angle_from_the_leaving_atom": 120}]}, {"point": "saddle 1", "what": "Between the two ends of its descents, Si2–F7 forms, Si2–O9 forms and H14 moves from F7 to O8.", "unstable_mode_per_cm": "133i", "that_mode_mostly_changes": ["Si2–F7", "O8–H14"], "free_energy_at_25_C_kJ_per_mol": {"ωB97M-V": 57.8, "PBE0-D3(BJ)": 72.0, "r²SCAN-D4": 59.5, "LC-ωPBE-D3(BJ)": 64.5, "CCSD(T)": 69.3, "ωB97M-V in C-PCM": 76.0}, "energy_without_thermal_terms_by_ωB97M-V_kJ_per_mol": 3.7, "centre": "Si2", "centre's_charge": 1.9, "centre's_neighbours": [{"atoms": "Si2–C5", "group": "CH₂(F), which leaves", "length_ang": 1.907, "bond_order": 0.75, "charge": -0.36}, {"atoms": "Si2–F1", "group": "F", "length_ang": 1.638, "bond_order": 0.6, "charge": -0.6, "hydrogen_bonds_accepted": 0, "angle_from_the_leaving_atom": 156}, {"atoms": "Si2–F3", "group": "F", "length_ang": 1.642, "bond_order": 0.58, "charge": -0.61, "hydrogen_bonds_accepted": 0, "angle_from_the_leaving_atom": 99}, {"atoms": "Si2–F4", "group": "F", "length_ang": 1.641, "bond_order": 0.57, "charge": -0.61, "hydrogen_bonds_accepted": 0, "angle_from_the_leaving_atom": 101}, {"atoms": "Si2–F7", "group": "FH", "length_ang": 2.217, "bond_order": 0.19, "charge": -0.53, "hydrogen_bonds_accepted": 0, "angle_from_the_leaving_atom": 83}, {"atoms": "Si2–O9", "group": "OH₂", "length_ang": 2.102, "bond_order": 0.28, "charge": -0.67, "hydrogen_bonds_accepted": 1, "angle_from_the_leaving_atom": 81}], "other_changing_bonds": [{"atoms": "F7–H14", "length_ang": 1.072, "bond_order": 0.48}, {"atoms": "O8–H14", "length_ang": 1.3, "bond_order": 0.34}]}, {"point": "intermediate 1", "what": "an adduct", "molecules": "SiCH₄OF₅⁻ + H₃O⁺ + H₂O", "free_energy_at_25_C_kJ_per_mol": {"ωB97M-V": 18.8, "PBE0-D3(BJ)": 32.1, "r²SCAN-D4": 16.0, "LC-ωPBE-D3(BJ)": 24.3, "CCSD(T)": 30.8, "ωB97M-V in C-PCM": 36.4}, "energy_without_thermal_terms_by_ωB97M-V_kJ_per_mol": -47.5, "centre": "Si2", "centre's_charge": 1.88, "centre's_neighbours": [{"atoms": "Si2–C5", "group": "CH₂(F), which leaves", "length_ang": 1.928, "bond_order": 0.69, "charge": -0.37}, {"atoms": "Si2–F1", "group": "F", "length_ang": 1.675, "bond_order": 0.53, "charge": -0.63, "hydrogen_bonds_accepted": 0, "angle_from_the_leaving_atom": 95}, {"atoms": "Si2–F3", "group": "F", "length_ang": 1.71, "bond_order": 0.5, "charge": -0.6, "hydrogen_bonds_accepted": 1, "angle_from_the_leaving_atom": 172}, {"atoms": "Si2–F4", "group": "F", "length_ang": 1.758, "bond_order": 0.44, "charge": -0.6, "hydrogen_bonds_accepted": 1, "angle_from_the_leaving_atom": 91}, {"atoms": "Si2–F7", "group": "F", "length_ang": 1.694, "bond_order": 0.51, "charge": -0.65, "hydrogen_bonds_accepted": 0, "angle_from_the_leaving_atom": 93}, {"atoms": "Si2–O9", "group": "OH₂", "length_ang": 1.997, "bond_order": 0.33, "charge": -0.68, "hydrogen_bonds_accepted": 0, "angle_from_the_leaving_atom": 89}]}, {"point": "saddle 2", "what": "Between the two ends of its descents, Si2–C5 breaks and H18 moves from O10 to C5.", "unstable_mode_per_cm": "1331i", "that_mode_mostly_changes": ["O10–H18", "C5–H18"], "free_energy_at_25_C_kJ_per_mol": {"ωB97M-V": 118.6, "PBE0-D3(BJ)": 128.0, "r²SCAN-D4": 105.0, "LC-ωPBE-D3(BJ)": 126.1, "CCSD(T)": 134.7, "ωB97M-V in C-PCM": 133.5}, "energy_without_thermal_terms_by_ωB97M-V_kJ_per_mol": 57.4, "centre": "Si2", "centre's_charge": 1.97, "centre's_neighbours": [{"atoms": "Si2–C5", "group": "CH₂(F), which leaves", "length_ang": 2.289, "bond_order": 0.34, "charge": -0.41}, {"atoms": "Si2–F1", "group": "F", "length_ang": 1.661, "bond_order": 0.55, "charge": -0.62, "hydrogen_bonds_accepted": 0, "angle_from_the_leaving_atom": 86}, {"atoms": "Si2–F3", "group": "F", "length_ang": 1.662, "bond_order": 0.55, "charge": -0.63, "hydrogen_bonds_accepted": 0, "angle_from_the_leaving_atom": 174}, {"atoms": "Si2–F4", "group": "F", "length_ang": 1.667, "bond_order": 0.53, "charge": -0.63, "hydrogen_bonds_accepted": 0, "angle_from_the_leaving_atom": 94}, {"atoms": "Si2–F7", "group": "F", "length_ang": 1.669, "bond_order": 0.53, "charge": -0.63, "hydrogen_bonds_accepted": 0, "angle_from_the_leaving_atom": 81}, {"atoms": "Si2–O9", "group": "OH₂", "length_ang": 1.888, "bond_order": 0.4, "charge": -0.68, "hydrogen_bonds_accepted": 0, "angle_from_the_leaving_atom": 87}], "other_changing_bonds": [{"atoms": "C5–H18", "length_ang": 1.433, "bond_order": 0.37}, {"atoms": "O10–H18", "length_ang": 1.212, "bond_order": 0.42}]}, {"point": "the products' complex", "molecules": "SiHOF₄⁻ + CH₃F + H₃O⁺ + H₂O", "free_energy_at_25_C_kJ_per_mol": {"ωB97M-V": -106.9, "PBE0-D3(BJ)": -98.3, "r²SCAN-D4": -113.4, "LC-ωPBE-D3(BJ)": -102.5, "CCSD(T)": -105.6, "ωB97M-V in C-PCM": -96.7}, "energy_without_thermal_terms_by_ωB97M-V_kJ_per_mol": -169.1, "centre": "Si2", "centre's_charge": 2.06, "centre's_neighbours": [{"atoms": "Si2–C5", "group": "CH₃(F), which leaves", "length_ang": 4.146, "bond_order": 0, "charge": -0.11}, {"atoms": "Si2–F1", "group": "F", "length_ang": 1.631, "bond_order": 0.6, "charge": -0.6, "hydrogen_bonds_accepted": 0}, {"atoms": "Si2–F3", "group": "F", "length_ang": 1.685, "bond_order": 0.53, "charge": -0.64, "hydrogen_bonds_accepted": 0}, {"atoms": "Si2–F4", "group": "F", "length_ang": 1.631, "bond_order": 0.6, "charge": -0.6, "hydrogen_bonds_accepted": 0}, {"atoms": "Si2–F7", "group": "F", "length_ang": 1.696, "bond_order": 0.5, "charge": -0.62, "hydrogen_bonds_accepted": 1}, {"atoms": "Si2–O9", "group": "OH", "length_ang": 1.678, "bond_order": 0.66, "charge": -0.85, "hydrogen_bonds_accepted": 1}]}], "barrier": {"at_25_C_kJ_per_mol": {"ωB97M-V": 126.4, "PBE0-D3(BJ)": 131.8, "r²SCAN-D4": 117.4, "LC-ωPBE-D3(BJ)": 130.4, "CCSD(T)": 135.9, "ωB97M-V in C-PCM": 133.5}, "range_over_the_methods_kJ_per_mol": 18.5, "that_range_as_percent_of_ωB97M-V's_barrier": 15, "by_ωB97M-V_it_runs": "from intermediate 2, a side well that is reached more easily than that top, to saddle 2", "its_parts_by_ωB97M-V_kJ_per_mol": {"energy_in_a_vacuum": 199.7, "the_continuum": -74.1, "zero_point_energy": -5.8, "thermal_enthalpy": -4.0, "minus_T_times_entropy": 10.7}, "the_same_rise_by_the_structures'_B3LYP-D4_kJ_per_mol": 145.5}, "rates": [{"celsius": 25, "barrier_by_ωB97M-V_kJ_per_mol": 126.4, "log10_of_the_rate_per_second_with_1_mol_per_L_of_etchant": {"ωB97M-V": -9.3, "PBE0-D3(BJ)": -10.3, "r²SCAN-D4": -7.8, "LC-ωPBE-D3(BJ)": -10.0, "CCSD(T)": -11.0, "ωB97M-V in C-PCM": -10.6}, "log10_of_the_dilute_rate_constant_from_the_separate_reactants_by_ωB97M-V_L_per_mol_s": -8.0}, {"celsius": 80, "barrier_by_ωB97M-V_kJ_per_mol": 129.4, "log10_of_the_rate_per_second_with_1_mol_per_L_of_etchant": {"ωB97M-V": -6.3, "PBE0-D3(BJ)": -7.7, "r²SCAN-D4": -4.7, "LC-ωPBE-D3(BJ)": -7.4, "CCSD(T)": -8.7, "ωB97M-V in C-PCM": -8.5}}], "other_minima": [{"point": "intermediate 2", "what": "an adduct", "molecules": "SiCH₂F₅⁻ + H₃O⁺ + 2 H₂O", "free_energy_at_25_C_kJ_per_mol": {"ωB97M-V": -7.8, "PBE0-D3(BJ)": -3.7, "r²SCAN-D4": -12.3, "LC-ωPBE-D3(BJ)": -4.3, "CCSD(T)": -1.3, "ωB97M-V in C-PCM": 7.1}, "energy_without_thermal_terms_by_ωB97M-V_kJ_per_mol": -68.2, "centre": "Si2", "centre's_charge": 1.96, "centre's_neighbours": [{"atoms": "Si2–C5", "group": "CH₂(F), which leaves", "length_ang": 1.889, "bond_order": 0.74, "charge": -0.4}, {"atoms": "Si2–F1", "group": "F", "length_ang": 1.633, "bond_order": 0.61, "charge": -0.6, "hydrogen_bonds_accepted": 0, "angle_from_the_leaving_atom": 122}, {"atoms": "Si2–F3", "group": "F", "length_ang": 1.648, "bond_order": 0.59, "charge": -0.58, "hydrogen_bonds_accepted": 1, "angle_from_the_leaving_atom": 122}, {"atoms": "Si2–F4", "group": "F", "length_ang": 1.693, "bond_order": 0.51, "charge": -0.64, "hydrogen_bonds_accepted": 0, "angle_from_the_leaving_atom": 88}, {"atoms": "Si2–F7", "group": "F", "length_ang": 1.732, "bond_order": 0.47, "charge": -0.6, "hydrogen_bonds_accepted": 1, "angle_from_the_leaving_atom": 94}]}], "net_reaction": {"about": "That bond's reaction with the neutral reagent, between separate molecules in the continuum with no explicit water, each at 1 mol/L but for water, which is pure. Against eight measured equilibria, ωB97M-V's net reactions are 28 kJ/mol (109%) too favourable for the four in which HF replaces a borate's OH, and 6 (47%) off on average for the rest. Against the NBS tables (Wagman et al., J. Phys. Chem. Ref. Data 11, Suppl. 2, 1982), ωB97M-V in SMD hydrates a lone HF 14 kJ/mol (43%) too weakly, and a water 4 kJ/mol (16%) too strongly, which by itself makes the side with HF too high.", "smiles": "F + FC[Si](F)(F)F >> CF + F[Si](F)(F)F", "free_energy_at_25_C_kJ_per_mol": {"ωB97M-V": -133.4, "PBE0-D3(BJ)": -127.9, "r²SCAN-D4": -140.4, "LC-ωPBE-D3(BJ)": -127.6, "CCSD(T)": -140.0, "ωB97M-V in C-PCM": -138.9}, "energy_without_thermal_terms_by_ωB97M-V_kJ_per_mol": -132.4}, "other_saddles_or_held_points": {"about": "These are the structures' own B3LYP-D4 energies, with no thermal terms, above the reactants' complex. None is on the paths above.", "list": [{"between": ["the reactants' complex", "intermediate 2"], "is_a_saddle": true, "energy_kJ_per_mol": 1.0, "changing_bonds_ang": ["Si–F 2.35", "F–H 1.11", "O–H 1.25"]}, {"between": ["the reactants' complex", "an adduct"], "is_a_saddle": true, "energy_kJ_per_mol": 49.7, "changing_bonds_ang": ["Si–O 2.57"]}, {"between": ["the products' complex", "intermediate 2"], "is_a_saddle": true, "energy_kJ_per_mol": 110.7, "changing_bonds_ang": ["Si–C 2.23", "Si–O 1.93", "C–H 1.45", "O–H 1.19"]}, {"between": ["the products' complex", "an adduct"], "is_a_saddle": true, "energy_kJ_per_mol": 131.2, "changing_bonds_ang": ["Si–C 2.18", "Si–F 2.18", "C–H 1.40", "F–H 1.15"]}]}, "starts_in_the_search": 7941, "series": ["SiF₃ bound to an organic group, in which what changes is the group that leaves", "SiF₃–CH₂F with each etchant"], "structures_ang": {"the separate cluster": ["F 0.426 1.762 -0.706", "C 0.438 0.824 0.346", "Si -0.369 -0.744 -0.235", "F 0.369 -1.373 -1.496", "F -0.365 -1.844 0.913", "F -1.881 -0.520 -0.672", "H 1.484 0.644 0.645", "H -0.102 1.252 1.206"], "the reactants' complex": ["F 3.019 -1.195 0.391", "Si 1.916 -0.068 0.112", "F 2.821 1.219 -0.190", "F 1.221 0.215 1.516", "C 0.873 -0.480 -1.383", "F 1.074 0.478 -2.400", "F 0.494 -2.288 0.656", "O -2.317 0.731 0.260", "O -1.754 -1.669 1.257", "O 0.009 2.118 -0.196", "H -0.196 -0.498 -1.136", "H 1.163 -1.462 -1.786", "H -0.460 -2.030 0.928", "H -2.788 0.659 -0.584", "H -1.500 1.250 0.057", "H -1.966 -0.761 0.889", "H -1.853 -1.597 2.220", "H 0.072 2.555 -1.060", "H 0.172 2.822 0.450"], "saddle 1": ["F 0.713 -1.351 -2.176", "Si -0.128 -0.239 -1.317", "F -1.600 -0.703 -1.877", "F 0.159 1.029 -2.318", "C -0.687 0.677 0.260", "F -2.078 0.506 0.523", "F -0.183 -2.011 0.014", "O -2.061 -2.164 1.451", "O 1.760 0.121 -0.467", "O 2.212 2.921 0.322", "H -0.156 0.363 1.168", "H -0.530 1.757 0.119", "H -2.431 -1.259 1.434", "H -1.012 -2.109 0.687", "H -1.813 -2.335 2.376", "H 1.957 -0.392 0.337", "H 2.493 -0.067 -1.081", "H 2.065 1.992 0.065", "H 1.320 3.265 0.481"], "intermediate 1": ["F 1.120 -1.296 -0.156", "Si 0.497 0.131 -0.773", "F -1.095 -0.487 -0.856", "F 0.087 0.699 0.839", "C 2.179 1.071 -0.725", "F 2.190 2.242 -1.571", "F 0.703 -0.308 -2.397", "O -2.114 -2.186 0.956", "O -0.375 1.813 -1.405", "O -0.878 -0.838 2.610", "H 2.987 0.429 -1.106", "H 2.458 1.429 0.276", "H -1.484 -0.362 3.207", "H -1.800 -1.698 0.159", "H -1.770 -3.090 0.870", "H -1.072 1.684 -2.072", "H 0.286 2.415 -1.800", "H -0.465 -0.162 1.979", "H -1.454 -1.488 1.964"], "saddle 2": ["F 2.360 -0.892 -1.551", "Si 0.780 -0.396 -1.431", "F 0.221 -1.257 -2.738", "F 0.383 -1.627 -0.380", "C 1.521 1.002 0.223", "F 0.705 2.178 0.248", "F 1.016 0.979 -2.349", "O -2.306 -0.844 0.833", "O -0.942 0.311 -1.113", "O 0.105 -0.390 1.895", "H 2.326 1.194 -0.495", "H 2.062 0.983 1.189", "H 0.045 0.298 2.583", "H -2.593 -1.762 0.692", "H -3.080 -0.373 1.186", "H -0.963 1.270 -0.943", "H -1.529 -0.132 -0.430", "H 0.720 0.067 0.957", "H -0.831 -0.609 1.626"], "the products' complex": ["F -2.259 0.457 -1.549", "Si -1.492 -0.965 -1.329", "F -2.956 -1.709 -0.952", "F -1.325 -1.929 -2.635", "C -0.488 2.098 1.278", "F 0.507 1.611 2.170", "F -0.020 -0.213 -1.709", "O 2.601 -0.424 -0.955", "O -0.850 -1.407 0.156", "O 1.369 -0.781 1.218", "H -0.098 1.999 0.257", "H -0.672 3.149 1.535", "H 1.776 -0.291 -1.467", "H 3.096 0.407 -1.036", "H 1.207 0.083 1.664", "H -1.389 1.487 1.418", "H -1.444 -1.914 0.732", "H 1.978 -0.598 0.392", "H 0.459 -1.061 0.814"], "intermediate 2": ["F -0.200 0.272 3.467", "Si 0.418 -0.072 1.995", "F 1.311 1.126 1.300", "F 1.823 -0.700 2.700", "C 0.152 -1.743 1.155", "F -1.046 -1.883 0.400", "F -0.991 0.639 1.283", "O -1.024 -1.013 -2.265", "O 1.284 2.292 -1.284", "O -1.074 1.316 -1.237", "H 0.138 -2.541 1.913", "H 0.989 -1.951 0.469", "H -1.142 1.096 -0.266", "H -1.063 -1.538 -1.442", "H -1.816 -1.261 -2.769", "H 1.575 1.957 -0.414", "H 1.878 1.878 -1.931", "H -0.131 1.723 -1.349", "H -1.081 0.403 -1.725"]}, "run_times": ["search by a learned potential (OrbMol-v2) plus a model of solvation, 2 runs (11 to 19 atoms): 238 to 1,479 s each on 16 vCPUs (AMD EPYC, Intel Xeon).", "convergence of saddles, with the descents to their ends, by B3LYP-D4 in C-PCM water, in PySCF, 6 runs (19 atoms): 284 to 538 s each on 8 vCPUs (AMD EPYC, Intel Xeon).", "relaxation of the lowest candidates by B3LYP-D4 in C-PCM water, in PySCF, 6 runs (19 atoms): 27 to 352 s each on 8 vCPUs (AMD EPYC, Intel Xeon).", "vibrations by B3LYP-D4 in C-PCM water, in PySCF, 6 runs (19 atoms): 291 to 461 s each on 16 vCPUs (AMD EPYC, Intel Xeon).", "def2-TZVPD single points in PySCF, in four functionals in SMD water, and in ωB97M-V also in C-PCM and a vacuum, 14 runs (2 to 19 atoms): 11 to 652 s each on 4 vCPUs (AMD EPYC, Intel Xeon).", "search by a learned potential (OrbMol-v2) plus a model of solvation, 4 runs (2 to 8 atoms): 11 to 22 s each on 4 vCPUs (AMD EPYC, Intel Xeon).", "relaxation of the lowest candidates by B3LYP-D4 in C-PCM water, in PySCF, 5 runs (2 to 11 atoms): 12 to 117 s each on 4 vCPUs (AMD EPYC, Intel Xeon).", "vibrations by B3LYP-D4 in C-PCM water, in PySCF, 5 runs (2 to 11 atoms): 7 to 113 s each on 4 vCPUs (AMD EPYC, Intel Xeon)."]}